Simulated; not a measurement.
{"formula": "SrNiIn4", "space_group": "Cmcm", "property": "Bader charges", "method": {"name": "r²SCAN, with Bader's analysis of the density", "program": "our DFT code", "known_error": "In our tests on over 100 crystals, our DFT code's and VASP's mean charges of an element differed by 0.01 e in the median, and by about 0.3 e at most, in perchlorates, where our DFT code's match a calculation with all the electrons."}, "notes": ["Sites are numbered by element in the order of the structure's list, and are given only where an element's atoms differ by 0.05 e or more.", "A Bader charge is not an oxidation state: in a salt it's usually smaller, and in an alloy it also counts how the atoms share the space.", "Our own script averages the atoms' charges, and gives any maximum of the density on a bond between two like atoms of a non-metal or metalloid to those atoms.", "Electrons between the atoms, as in an electride, count as an atom's unless the density has a maximum there."], "structure": {"cell": {"a": 4.488, "b": 17.168, "c": 7.316}, "sites": [["Sr", "4c", 0, 0.3797, 0.25], ["Ni", "4c", 0, 0.7256, 0.25], ["In", "4a", 0, 0, 0], ["In", "4c", 0, 0.5769, 0.25], ["In", "8f", 0, 0.1906, 0.0502]], "relaxed_in": "r²SCAN", "starting_structure": "a calculated one from the Materials Project"}, "values": {"mean_charges_e": {"Sr": 1.32, "Ni": -0.65, "In": -0.17}, "charges_of_unlike_sites_e": {"In1": -0.38, "In2": -0.13, "In3": -0.08}, "mean_basin_volumes_Å3": {"Sr": 19.6, "Ni": 17.3, "In": 26.0}}, "ground_state": {"method": "r²SCAN", "program": "our DFT code", "energy_above_hull_meV_per_atom": 16, "magnetic_order": "none"}, "run_times": {"this_property": ["Our DFT code, r²SCAN single point with Bader charges (12 atoms, 360 k-points): 16 s on 16 vCPUs (AMD EPYC)."]}}